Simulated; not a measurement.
{"formula": "Pd2ZrIn", "space_group": "Fm-3m", "property": "relaxed structure and ground state", "method": {"name": "r²SCANh", "program": "dft", "in_general": "The crystal is relaxed with density functional theory in a plane-wave PAW code, using r²SCANh, a hybrid of r²SCAN with a tenth of exact exchange, with spin. DFT starts from a learned potential's guess (PET-MAD or PET-OMat) where that lies near the starting structure, and from the starting structure too where the guess goes far. A few collinear magnetic orders are tried wherever a moment survives, and the relaxation keeps the starting symmetry unless such an order lowers it. All this is at 0 K, for perfectly ordered crystals, without zero-point energy, spin–orbit coupling, a Hubbard U or long-range dispersion forces. Here r²SCAN relaxes each crystal first and searches its magnetic orders. r²SCANh then relaxes it again on a coarser k-mesh, and its energy is corrected to the usual mesh by the change that r²SCAN shows between the two. That leaves an error of about 2 meV per atom in an insulator, and up to 20 in a metal. Where both functionals give a crystal no moments and a gap of over 0.15 eV, and r²SCAN shows that the coarser mesh displaces its structure, that is corrected in the same way."}, "notes": ["r²SCANh began from r²SCAN's result, and ran on a coarser k-mesh. Its energy is corrected to the usual mesh by the change that r²SCAN shows between the two, which in a metal leaves it uncertain by 5 to 20 meV per atom."], "values": {"volume_Å3_per_atom": 17.71, "density_g_per_cm3": 9.82, "formation_energy_eV_per_atom": -0.818, "band_gap_eV": 0.0, "magnetic_order": "none"}, "structure": {"cell": {"a": 6.568}, "sites": [["Pd", "8c", 0.25, 0.25, 0.25], ["Zr", "4a", 0, 0, 0], ["In", "4b", 0.5, 0.5, 0.5]], "relaxed_in": "r²SCANh", "starting_structure": "a calculated one from the Materials Cloud three-dimensional crystals database, as copied in the data set Massive Atomic Diversity", "before_relaxation": {"space_group": "Fm-3m", "cell": {"a": 6.531}, "sites": [["Pd", "8c", 0.25, 0.25, 0.25], ["Zr", "4a", 0, 0, 0], ["In", "4b", 0.5, 0.5, 0.5]]}}, "notes_on_the_results": {"notes": ["Relaxed Pd₂ZrIn: space group Fm-3m, 4 atoms in the primitive cell, 17.71 Å³ per atom, 9.82 g/cm³", "Neighbours: Pd has 4 In at 2.84 Å, 4 Zr at 2.84 Å and 6 Pd at 3.28 Å. Zr has 8 Pd at 2.84 Å and 6 In at 3.28 Å. In has 8 Pd at 2.84 Å and 6 Zr at 3.28 Å.", "Formation energy: −0.818 eV per atom, from fcc Pd (space group Fm-3m, ferromagnetic in the lowest state that our search found in r²SCANh, unlike the real metal), ω-Zr (space group P6/mmm; r²SCANh puts this form 13 meV per atom lower than hcp Zr) and tetragonal In (space group I4/mmm).", "Magnetism: no moments. No lower state with moments came from a search in r²SCAN, or from a start with high spins in r²SCANh.", "r²SCAN had relaxed the crystal to 17.81 Å³ per atom.", "Band gap (r²SCANh): none, so it is a metal."]}, "run_times": {"this_calculation": ["r²SCAN single point, 10 runs: from 3 s (4 atoms, 7×7×7 k-mesh) to 14 s (8 atoms, 256 k-points, spin-polarised, light settings) on 4 vCPUs (AMD EPYC), summing to 73 s.", "r²SCAN relaxation, 2 runs (4 atoms, 4 steps): 7 s (8×8×8 k-mesh) and 15 s (14×14×14 k-mesh) on 4 vCPUs (AMD EPYC).", "r²SCANh single point, 3 runs (4 atoms, 7×7×7 k-mesh): from 17 s to 44 s (spin-polarised) on 16 vCPUs (AMD EPYC), summing to 92 s.", "r²SCANh relaxation (4 atoms, 7×7×7 k-mesh, 4 steps): 51 s on 16 vCPUs (AMD EPYC).", "Together these used 44 vCPU-minutes."]}}